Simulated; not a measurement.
{"material": "amorphous Zr₇₆Y₂₄ oxide", "nominal_atomic_percent": {"O": 65.28, "Y": 8.33, "Zr": 26.39}, "how_its_cells_were_made": "The learned potential PET-MAD-S 1.6 cooled 6 melts of about 98 atoms (starting temperature 3800 to 4300 K) at 84 to 840 K/ps, with its pressure corrected to DFT's, to 45% of their starting temperature, and then to 300 K in a few ps. VASP, in r²SCAN+rVV10 without spin, then relaxed each glass's atoms and volume at 0 K. Springs kept the hot anions from pairing. So fast a quench leaves more disorder than a real glass has, and the composition may really crystallise or unmix.", "cells": 6, "density": {"method": "The volume that VASP's r²SCAN+rVV10 gave after the learned potential's quench.", "known_error": "It was 4% from the measured density (root mean square) in 45 oxide glasses and dense films.", "g_per_cm3": 5.38}, "thermal_conductivity": {"method": "Calculated by the harmonic theory of Allen and Feldman, in r²SCAN+rVV10 without spin, by our plane-wave PAW DFT code. That relaxed each cell's atoms again at its volume, to 0.003 eV/Å, and found its force constants by perturbation theory, at 500 eV and Γ. They were interpolated to 4×4×4 wavevectors, with the long-ranged forces of the Born charges. A mode's diffusivity sums its couplings to the others by the heat flux, and we gave that sum's delta function a Gaussian's standard deviation of 1.1 to 1.2 meV, which is four spacings of the lower half of the modes. The modes have Bose–Einstein statistics, and the structure is frozen at every temperature. Anharmonicity, the long free paths of sound waves, any electrons' heat and a film's interfaces are left out.", "known_error": "It usually reads low, and it failed its check on films. For about 55 bulk oxide glasses at room temperature, it gave a median 0.8 of the measured value, and 0.65 to 1.1 for eight in ten. About a quarter of those were measured as diffusivities, which we multiplied by our own heat capacities. For 19 oxide and nitride films the median was 0.8 too, but that range was 0.5 to 1.6, and it predicted the changes between one laboratory's films no better than assuming none. In–Zn and In–Ga–Zn oxides read 0.45 to 0.75, and no oxide of Hf or Zr could be checked. Other temperatures are nearly unchecked, and the cold values can be much lower still, as Si₃N₄'s was at 100 K.", "numerical_tests": "In tests on three to fourteen oxide cells each, other k-points, a higher cutoff or HSE06 moved the value at 300 K by under 2%. Twice the atoms moved Al₂O₃'s by 2%, and SiO₂'s by −1 ± 8%. VASP's force constants, with our own sum, agreed within 3% in two cells.", "cautions": ["Some of these results are doubtful; see the notes after them."], "at_300_k_w_per_m_k": 0.993, "its_standard_error_over_the_cells": 0.02, "by_cell_at_300_k_w_per_m_k": {"1": 0.935, "2": 1.02, "3": 1.08, "4": 0.918, "5": 0.986, "6": 1.02}, "thermal_diffusivity_at_300_k_mm2_per_s": 0.403, "by_temperature_w_per_m_k": {"100 K": 0.482, "150 K": 0.686, "200 K": 0.828, "250 K": 0.926, "300 K": 0.993, "400 K": 1.07, "500 K": 1.12, "600 K": 1.14}, "notes_on_the_results": {"cautions": ["In cell 1, the Bragg reflections are near or over our limit for a glass, so there may be some crystalline order."]}}, "minimum_thermal_conductivity": {"method": "Cahill and Pohl's formula, for comparison, with the speeds of sound from Voigt's averages of VASP's r²SCAN+rVV10 elastic constants. For those a learned potential proposed how the ions follow a strain.", "known_error": "For about 75 oxides and nitrides, the value at 300 K was a median 1.0 times the measured one, and 0.7 to 1.6 for eight in ten. Such cells' Young's moduli average about a fifth under the measured ones, so the speeds are probably a tenth low.", "longitudinal_and_transverse_speeds_km_per_s": [5.87, 3.07], "at_300_k_w_per_m_k": 1.0, "at_high_temperature_w_per_m_k": 1.2}, "thermodynamics": {"method": "Our harmonic sums over the same r²SCAN+rVV10 modes of our DFT code, at constant volume.", "known_error": "They weren't checked against measurements. They leave out anharmonicity, expansion, the glass transition and the configurational entropy.", "heat_capacity_j_per_g_k": {"100 K": 0.178, "150 K": 0.281, "200 K": 0.36, "250 K": 0.417, "300 K": 0.457, "400 K": 0.508, "500 K": 0.536, "600 K": 0.552}, "vibrational_entropy_at_300_k_j_per_k_and_mole_of_atoms": 19.3, "zero_point_energy_mev_per_atom": 66.3}, "vibrations": {"method": "Our sums over the same harmonic r²SCAN+rVV10 modes and Allen–Feldman diffusivities of our DFT code, with the cells pooled. A participation ratio is 1 where all atoms share a mode's energy equally.", "known_error": "They weren't checked against measurements. In four cells of various glasses, VASP's wavenumbers agreed within about 5 cm⁻¹ (root mean square). So small a cell describes the lowest band poorly, and overstates a localised mode's participation ratio.", "columns": ["per cent of the modes", "their mean diffusivity in mm²/s", "per cent of the conductivity at 300 K", "their mean participation ratio at Γ", "per cent of the infrared intensity at Γ, by the Born charges of every cell"], "by_wavenumber_per_cm": {"0 to 50": [1.0, 1.296, 4.2, 0.2, 0.1], "50 to 100": [5.4, 0.661, 11.5, 0.29, 1.0], "100 to 150": [9.0, 0.506, 14.3, 0.3, 1.6], "150 to 200": [9.5, 0.478, 13.9, 0.36, 4.0], "200 to 250": [9.4, 0.434, 12.0, 0.43, 7.6], "250 to 300": [9.2, 0.366, 9.5, 0.45, 11.2], "300 to 350": [8.5, 0.321, 7.2, 0.44, 15.8], "350 to 400": [8.1, 0.326, 6.6, 0.41, 17.6], "400 to 450": [8.0, 0.319, 5.9, 0.39, 14.5], "450 to 500": [7.6, 0.3, 4.9, 0.36, 10.8], "500 to 550": [6.4, 0.287, 3.6, 0.33, 6.8], "550 to 600": [5.2, 0.273, 2.5, 0.3, 3.9], "600 to 650": [3.3, 0.25, 1.3, 0.3, 1.6], "650 to 700": [3.7, 0.254, 1.4, 0.28, 1.5], "700 to 750": [3.6, 0.213, 1.0, 0.2, 1.2], "750 to 800": [1.5, 0.137, 0.2, 0.12, 0.6], "800 to 850": [0.3, 0.034, 0.0, 0.04, 0.2]}}, "dielectric_response": {"method": "Perturbation theory in r²SCAN+rVV10 by our DFT code, on a shifted 2×2×2 mesh, with the ions' part from the harmonic modes at Γ. One soft mode can dominate that part in a cell, so these are medians over every cell.", "known_error": "These weren't themselves checked against measurements. In 356 oxide cells both constants were a median 2% above those of a method in VASP, whose static constant erred by about 25% against measured oxides. That one was 1.6 to 1.8 times too high for five of nine films with much La or Zr, and only 0.4 to 0.6 of the four highest measured constants, those of Nb₂O₅, SrTa₂O₆, LaLuO₃ and a bismuth borate.", "electronic_dielectric_constant": 4.49, "static_dielectric_constant": 22.2, "mean_born_charges_e": {"O": -2.55, "Y": 3.94, "Zr": 5.05}}, "notes_on_the_results": {"remarks": ["4 of the 6 melts showed Bragg peaks at first, and ended amorphous only when cooled again, faster."]}, "run_times": ["r²SCAN+rVV10 relaxation, perturbation theory with a field and Allen–Feldman sums in our DFT code, 6 runs (98 atoms): 486 to 595 s each on 16 vCPUs (AMD EPYC)."]}